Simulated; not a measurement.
{"formula": "K2CeCuCl8", "space_group": "P-1", "property": "refractive index and optical absorption", "method": {"name": "r²SCAN+rVV10 by independent particles, moved to HSE06's gap, without excitons, local fields, phonons or spin–orbit coupling", "program": "dft", "known_error": "We have no test on magnets, and in our tests on 54 other crystals with direct gaps over 1.2 eV, it missed the refractive index measured below the gap by 3% on average."}, "notes": ["The onsets share the error of HSE06's gap. In our tests on 44 magnetic insulators of 3d metals, HSE06 missed the measured gap, mostly an edge of absorption, by 0.7 eV on average, and was usually too wide.", "The remaining notes are on the crystal's structure and ground state.", "r²SCAN binds monovalent Cu in halides too weakly against divalent Cu and the metal, by 0.3 to 0.5 eV for each Cu atom in our tests against measurement. So it makes the real CuCl, CuBr and CuI unstable, and halides with less Cu too stable.", "Without a U, the gap in r²SCAN+rVV10 of a compound with moments on an open d shell can be several times too narrow.", "r²SCAN+rVV10 can choose the wrong magnetic order, or give one to a crystal that really has none."], "caution": "Some of these results are doubtful; see the notes after them.", "values": {"refractive_index_at_long_wavelengths": 1.81, "electronic_permittivity": 3.28, "refractive_index_at_589_nm": 1.91, "refractive_index_at_589_nm_by_polarisation": {"at 21° from a": 1.79, "at 38° from b": 1.92, "nearly perpendicular to the ab plane": 2.01}, "birefringence_at_long_wavelengths": 0.14, "birefringence_at_589_nm": 0.212, "abbe_number": null, "onset_of_direct_absorption_at_1_per_μm_eV": 2.63, "onset_above_band_gap_eV": 0.13, "onset_of_direct_absorption_at_10_per_μm_eV": 2.69, "direct_absorption_at_589_nm_per_μm": 0, "efficiency_of_an_ideal_solar_cell_0.5_μm_thick_by_direct_absorption_percent": 10.3}, "structure": {"cell": {"a": 6.626, "b": 7.112, "c": 8.012, "alpha": 74.83, "beta": 71.61, "gamma": 73.36}, "sites": [["K", "2i", 0.4029, 0.3616, 0.3226], ["Ce", "1a", 0, 0, 0], ["Cu", "1b", 0, 0, 0.5], ["Cl", "2i", 0.1569, 0.6789, 0.5523], ["Cl", "2i", 0.2362, 0.041, 0.2017], ["Cl", "2i", 0.201, 0.6276, 0.0176], ["Cl", "2i", 0.2783, 0.087, 0.6921]], "relaxed_in": "r²SCAN+rVV10", "starting_structure": "a calculated one from the Alexandria database"}, "ground_state": {"method": "r²SCAN+rVV10", "program": "dft", "energy_above_hull_meV_per_atom": 45, "magnetic_order": "antiferromagnetic"}, "notes_on_the_results": {"notes": ["Every transition is moved up by 1.48 eV, which makes the least direct gap 2.50 eV, as in HSE06. That is also its band gap, to within 0.02 eV.", "The transition across r²SCAN+rVV10's least direct gap is forbidden or nearly so: its Kane energy 2|p|²/m is under 0.01 eV. No transition at that point up to 3.0 eV higher has a mean Kane energy of 1 eV.", "Some polarisation reaches 1 per μm at 2.55 eV, and at 2.92 eV all of them do, a spread of 0.36 eV. The first polarisation lies at 39° from c and the last perpendicular to the ac plane, 83° apart. In between, the strongest absorption falls back to 1.6 per μm, at 2.62 eV.", "Up to 9 eV, the mean ε₂, smoothed by 0.1 eV, has peaks of 1.7 at 3.9 eV, 2.5 at 5.5 eV and 2.4 at 8.2 eV.", "The mean index rises by 0.1817 from 656 to 486 nm, for an Abbe number of 5.0, which doesn't count, since the crystal absorbs at or near those wavelengths.", "Sunlight (AM1.5G) offers 6.3 mA/cm² above the band gap of 2.49 eV, of which a film 500 nm thick on a mirror, with no reflection at its front, absorbs 5.1. With only the radiative loss of a perfect absorber with that gap, a film's efficiency would be 10.3%. That is as uncertain as the absorption near the edge.", "The shift exceeds the gap that it corrects, so the strength of the absorption near the edge is uncertain. Where that absorption is strong, the index is uncertain too, even at long wavelengths. In a magnet one shift for all transitions is crude, and those within an ion's own shell, which colour many such crystals, are missing. r²SCAN+rVV10 misplaces the f levels of Ce, so the transitions from or to them are unreliable."]}, "run_times": {"this_property": ["HSE06 single point with band energies (24 atoms, 18 k-points, bands at 6 k-points, spin-polarised): 11 min on 32 vCPUs (Intel Xeon).", "r²SCAN+rVV10 single point with independent-particle optics, 2 runs (24 atoms, 72 k-points, spin-polarised): 99 s (1 k-point for the optics, 61 empty bands) and 50 min (144 empty bands, k·p interpolation between the k-points) on 16 vCPUs (Intel Xeon).", "Together these used 20 vCPU-hours."]}}